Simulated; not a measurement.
{"formula": "C21H14ClNO", "space_group": "P-1", "property": "relaxed structure and formation energy", "method": {"name": "r²SCAN+rVV10", "program": "dft", "known_error": "On molecular and organic crystals with hydrogen in our tests, none with a Hubbard U, it put 14 formation energies 0.1 eV per atom below their measured enthalpies, and made volumes 5% too small, on average. Its competing phases and elements may have used any of our builds. Put on one zero, their energies agreed within 0.13 meV per atom in nine of ten, but about one magnetic run in fifty ended in another state."}, "notes": ["The hull is built from a list of measured and predicted phases of these elements, in the same method. Most of those were relaxed by a learned potential and then loosely by DFT, which in a few left the potential's cell as it was.", "The formation energy leaves out zero-point energy, which matters with so much hydrogen.", "The cohesive energy is relative to free atoms, and not to free molecules.", "An organic compound can lie far above the hull and still keep, since its bonds change only over high barriers.", "The groups are judged by their atoms' distances, and leave out bonds to metals.", "A label such as C1 counts that element's sites, in the structure's order.", "The formation energy is relative to graphite, H₂ molecules, O₂ molecules, N₂ molecules and Cl₂ molecules.", "Our list of phases has no other structure of this formula, so none was compared.", "In a crystal of molecules, the gap in r²SCAN+rVV10 was typically 35 to 45% narrower than by G₀W₀ in our tests."], "structure": {"cell": {"a": 7.526, "b": 8.707, "c": 12.017, "alpha": 104.26, "beta": 92.94, "gamma": 93.9}, "sites": [["C", "2i", 0.0044, 0.2252, 0.2813], ["C", "2i", 0.0092, 0.8101, 0.8381], ["C", "2i", 0.0463, 0.1925, 0.7087], ["C", "2i", 0.0696, 0.2495, 0.9782], ["C", "2i", 0.0762, 0.1731, 0.593], ["C", "2i", 0.0747, 0.2927, 0.1041], ["C", "2i", 0.0964, 0.366, 0.3449], ["C", "2i", 0.1637, 0.4355, 0.1686], ["C", "2i", 0.1743, 0.4715, 0.2879], ["C", "2i", 0.194, 0.2021, 0.7853], ["C", "2i", 0.2084, 0.2315, 0.9106], ["C", "2i", 0.248, 0.1612, 0.5537], ["C", "2i", 0.3498, 0.5977, 0.7779], ["C", "2i", 0.3654, 0.1926, 0.746], ["C", "2i", 0.3953, 0.1705, 0.6304], ["C", "2i", 0.4126, 0.1415, 0.1147], ["C", "2i", 0.4076, 0.6213, 0.8929], ["C", "2i", 0.4178, 0.7022, 0.7171], ["C", "2i", 0.4691, 0.2517, 0.0548], ["C", "2i", 0.4675, 0.1655, 0.23], ["C", "2i", 0.494, 0.2151, 0.8456], ["H", "2i", 0.0364, 0.8329, 0.4685], ["H", "2i", 0.0619, 0.7739, 0.0675], ["H", "2i", 0.0595, 0.8571, 0.6755], ["H", "2i", 0.0874, 0.7989, 0.2619], ["H", "2i", 0.0813, 0.92, 0.8873], ["H", "2i", 0.1063, 0.3944, 0.4382], ["H", "2i", 0.2246, 0.5189, 0.1252], ["H", "2i", 0.2454, 0.5824, 0.3362], ["H", "2i", 0.2659, 0.1471, 0.4629], ["H", "2i", 0.2543, 0.4994, 0.7358], ["H", "2i", 0.3208, 0.04, 0.0728], ["H", "2i", 0.3593, 0.5394, 0.9415], ["H", "2i", 0.4186, 0.0834, 0.2781], ["H", "2i", 0.4707, 0.8368, 0.3986], ["O", "2i", 0.3434, 0.7865, 0.1518], ["N", "2i", 0.3933, 0.2378, 0.9418], ["Cl", "2i", 0.3597, 0.6661, 0.5707]], "relaxed_in": "r²SCAN+rVV10", "before_relaxation": {"source": "a measured one from the Crystallography Open Database", "space_group": "P-1", "cell": {"a": 7.638, "b": 9.079, "c": 12.191, "alpha": 103.31, "beta": 93.5, "gamma": 96.41}, "sites": [["C", "2i", 0.0028, 0.223, 0.2774], ["C", "2i", 0.0077, 0.8105, 0.8393], ["C", "2i", 0.0461, 0.1954, 0.7142], ["C", "2i", 0.0713, 0.2523, 0.98], ["C", "2i", 0.0751, 0.1746, 0.6012], ["C", "2i", 0.0761, 0.2918, 0.1046], ["C", "2i", 0.0917, 0.359, 0.3399], ["C", "2i", 0.1617, 0.4298, 0.1688], ["C", "2i", 0.1699, 0.4625, 0.2855], ["C", "2i", 0.192, 0.2061, 0.7909], ["C", "2i", 0.2052, 0.2341, 0.9149], ["C", "2i", 0.2425, 0.1649, 0.5646], ["C", "2i", 0.3556, 0.6005, 0.7748], ["C", "2i", 0.3593, 0.1972, 0.7539], ["C", "2i", 0.3876, 0.1755, 0.6404], ["C", "2i", 0.4118, 0.143, 0.1162], ["C", "2i", 0.4143, 0.6213, 0.8877], ["C", "2i", 0.4193, 0.706, 0.7169], ["C", "2i", 0.4651, 0.2528, 0.0592], ["C", "2i", 0.468, 0.1638, 0.2293], ["C", "2i", 0.4878, 0.2177, 0.8531], ["H", "2i", 0.0205, 0.8332, 0.4517], ["H", "2i", 0.0404, 0.7617, 0.0585], ["H", "2i", 0.0507, 0.8471, 0.6861], ["H", "2i", 0.0668, 0.798, 0.262], ["H", "2i", 0.071, 0.9018, 0.8809], ["H", "2i", 0.099, 0.381, 0.4185], ["H", "2i", 0.2142, 0.5012, 0.133], ["H", "2i", 0.2288, 0.5554, 0.3277], ["H", "2i", 0.2573, 0.151, 0.4879], ["H", "2i", 0.2745, 0.5166, 0.7385], ["H", "2i", 0.3381, 0.055, 0.0786], ["H", "2i", 0.373, 0.551, 0.9279], ["H", "2i", 0.4306, 0.0914, 0.2687], ["H", "2i", 0.4998, 0.8316, 0.3837], ["O", "2i", 0.3529, 0.7835, 0.1432], ["N", "2i", 0.3896, 0.2395, 0.9466], ["Cl", "2i", 0.3595, 0.6743, 0.573]]}}, "values": {"formation_energy_eV_per_atom": -0.03, "energy_above_hull_meV_per_atom": 233, "cohesive_energy_eV_per_atom": 5.39, "band_gap_eV": 2.75, "gap_is_direct": true, "least_direct_gap_eV": 2.75, "density_g_per_cm3": 1.45, "volume_Å3_per_atom": 9.99, "magnetic_order": "none", "covalent_groups_of_non_metals_per_formula_unit": {"C21H14ClNO": 1}, "dimensions_of_bonding": 0, "is_polar": false, "nearest_neighbours_Å": {"C–H": 1.08, "C–O": 1.22, "C–C": 1.35, "C–N": 1.4, "C–Cl": 1.74}, "neighbours": {"C1, C2, C3, C4, C5, C7, C8, C9, C12, C13, C15, C16, C17 and C20": "1 H at 1.08 to 1.09 Å and 2 C at 1.35 to 1.46 Å (C–C–C 118 to 128°)", "C6, C10 and C14": "3 C at 1.39 to 1.47 Å", "C11 and C19": "2 C at 1.35 to 1.46 Å and 1 N at 1.42 Å", "C18": "2 C at 1.39 Å (122° apart) and 1 Cl at 1.74 Å", "C21": "1 O at 1.22 Å, 1 N at 1.40 Å and 1 C at 1.47 Å", "H1, H2, H3, H4, H5, H6, H7, H8, H9, H10, H11, H12, H13 and H14": "1 C at 1.08 to 1.09 Å", "O": "1 C at 1.22 Å", "N": "3 C (1 at 1.40 and 2 at 1.42 Å)", "Cl": "1 C at 1.74 Å"}, "lowest_mixture_of_other_formulas": [{"formula": "C", "share_of_atoms": 0.5}, {"formula": "CH4", "space_group": "I-43m", "share_of_atoms": 0.263, "formation_energy_eV_per_atom": -0.258, "structure_is_from": "the Materials Project"}, {"formula": "NH4Cl", "space_group": "P-43m", "share_of_atoms": 0.158, "formation_energy_eV_per_atom": -0.706, "structure_is_from": "the Materials Project"}, {"formula": "H2O", "space_group": "R-3", "share_of_atoms": 0.079, "formation_energy_eV_per_atom": -1.067, "structure_is_from": "the Materials Project"}], "energy_above_that_mixture_meV_per_atom": 233}, "measured": ["Measured at an unlisted temperature: a = 7.638 Å, b = 9.079 Å, c = 12.191 Å, α = 103.31°, β = 93.50° and γ = 96.41° (Patel et al., RSC Adv., 2014; COD 7218651). The relaxed volume is 6.7% smaller. In the measured cell, the relaxed fractional coordinates put every atom but H within 0.14 Å of its measured place, and every H within 0.32 Å. A measured place of H is often rough, above all where it was found with X-rays, which hardly see H and put it too near the atom that it is bonded to."], "notes_on_the_results": {"notes": ["DFT reaches this structure both by itself and after a learned potential has taken the relaxation's first steps. No distortion of lower symmetry was looked for, except any that an order of spins or orbitals brings, so the crystal may be unstable against one.", "Its volume ends 7% smaller than in the measured structure from which it began. The calculation leaves out thermal and zero-point expansion.", "The strongest bonds, judged by their lengths, form separate C₂₁H₁₄ONCl groups, and the shortest contact between those is H–O at 2.28 Å. Between atoms other than H it is C–O at 3.24 Å.", "No moments survive from a start with parallel spins.", "The band gap is direct, at the zone-boundary point k = (0.5, 0, 0). The valence bands are as high at a point near k = (−0.36, 0.17, 0.09), to within 0.01 eV. Here k is in the reciprocal axes of the conventional cell."]}, "run_times": {"relaxation_and_ground_state": ["The learned potential PET-MAD, first guess at the structure, which DFT may not use (76 atoms): 40 s on 4 vCPUs (Intel Xeon).", "r²SCAN+rVV10 single point, 2 runs (76 atoms, spin-polarised): 21 s (18 k-points) and 22 s (12 k-points) on 16 vCPUs (AMD EPYC).", "r²SCAN+rVV10 relaxation, 5 runs (76 atoms): from 17 s (12 k-points, 2 steps) to 2.6 min (12 k-points, 31 steps) on 16 vCPUs, summing to 4.3 min.", "r²SCAN+rVV10 single point with band energies, 3 runs (76 atoms, 18 k-points): from 24 s (bands at 15 k-points) to 35 s (bands at 84 k-points) on 16 vCPUs, summing to 90 s.", "Together these used 1.8 vCPU-hours."]}}